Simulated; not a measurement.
{"series": "Crystals in Fm-3m with 1 Hf, 2 Ni and 1 X in the primitive cell: Hall coefficients", "what_changes": "the element X, and at times its site or the structure's type", "about": "These values are gathered from the members' own records, and the series may have further members that aren't given here. A pair of members is compared in the methods that have both. The methods disagree on it if two put it in opposite orders, each by more than any stated margin, and it's otherwise too close to tell if one is within that margin. Signs are counted likewise. A percentage is null where the mean size is within the margin. Agreement between methods doesn't show that they're right.", "quantities": [{"quantity": "the mean weak-field Hall coefficient at 295 K, for equal mean free paths, in 1e-10 m³/C", "methods_and_checks": ["Plane-wave PAW DFT, on perfect crystals at zero pressure, some of which may really be disordered, or stable only at another pressure or temperature. The main method is r²SCAN. Every method takes the main one's 0 K lattice. The transport is semiclassical, and the scattering isn't calculated: all states are assumed to have equal paths. The mean is a third of the Hall tensor's trace, and is negative for electrons. Our Hall coefficients missed their lab check, which was fixed beforehand for equal paths. In 15 nonmagnetic compounds at room temperature, two of them silicides and none an aluminide, the main method's differed from the measured ones by a median 59%, with one sign wrong, and 5 of 14 elements' signs were wrong too. For equal times the compounds' differed by 57%, with no sign wrong. With the phonons' own scattering they differed by 39%, with no sign wrong, in the 14 that gave a value. Most of the measurements are of films or were read off figures, and three doubtful ones were left out. Other studies of three of our worst misses, which we looked for only afterwards, differ from those used by up to tenfold and lie nearer to ours, so these figures may overstate our errors up to twofold."], "members": [{"member": "Ni2HfAl (Fm-3m)", "note": "In HSE06 the program warned of a possible lower state, with a gap or unpaired spins, though true metals can get that warning too. None was searched for. The mean Hall coefficient's sign depends on the scattering: r²SCAN's for equal paths is the opposite of that for the phonons' own scattering in r²SCAN, PBEsol and RPBE, and so may be wrong. In r²SCAN its bands' parts of the mean Hall coefficient for equal paths nearly cancel, so unequal scattering could change even its sign.", "r²SCAN": 0.102, "PBEsol": 0.118, "LAK": 0.076, "HSE06": 0.073, "r²SCAN with spin–orbit coupling": -0.026}, {"member": "Ni2HfGa (Fm-3m)", "note": "In HSE06 the program warned of a possible lower state, with a gap or unpaired spins, though true metals can get that warning too. None was searched for. The mean Hall coefficient's sign depends on the scattering: r²SCAN's for equal paths is the opposite of that for equal times, and so may be wrong. In r²SCAN its bands' parts of the mean Hall coefficient for equal paths nearly cancel, so unequal scattering could change even its sign.", "r²SCAN": -0.027, "PBEsol": 0.002, "LAK": -0.035, "HSE06": 0.166, "r²SCAN with spin–orbit coupling": -0.209}, {"member": "Ni2HfSn (Fm-3m)", "note": "In HSE06 the program warned of a possible lower state, with a gap or unpaired spins, though true metals can get that warning too. None was searched for.", "r²SCAN": 3.19, "PBEsol": 3.09, "LAK": 3.38, "HSE06": 3.76, "r²SCAN with spin–orbit coupling": 3.19}], "agreement": {"margin": 0.05, "all methods": {"on_each_member's_sign": {"agree": 1, "disagree": 1, "too_close_to_tell": 1}, "on_each_pair's_order": {"agree": 2, "disagree": 1}}, "PBEsol against r²SCAN": {"on_each_member's_sign": {"agree": 2, "disagree": 0, "too_close_to_tell": 1}, "on_each_pair's_order": {"agree": 3, "disagree": 0}, "mean_difference": -0.0183, "mean_absolute_difference_as_percent_of_the_mean_size": 4.4, "mean_absolute_difference_in_changes_between_members_as_percent_of_their_mean_size": 4.0}, "LAK against r²SCAN": {"on_each_member's_sign": {"agree": 2, "disagree": 0, "too_close_to_tell": 1}, "on_each_pair's_order": {"agree": 3, "disagree": 0}, "mean_difference": 0.052, "mean_absolute_difference_as_percent_of_the_mean_size": 6.7, "mean_absolute_difference_in_changes_between_members_as_percent_of_their_mean_size": 6.7}, "HSE06 against r²SCAN": {"on_each_member's_sign": {"agree": 2, "disagree": 0, "too_close_to_tell": 1}, "on_each_pair's_order": {"agree": 2, "disagree": 1}, "mean_difference": 0.245, "mean_absolute_difference_as_percent_of_the_mean_size": 23.9, "mean_absolute_difference_in_changes_between_members_as_percent_of_their_mean_size": 18.6}, "r²SCAN with spin–orbit coupling against r²SCAN": {"on_each_member's_sign": {"agree": 1, "disagree": 0, "too_close_to_tell": 2}, "on_each_pair's_order": {"agree": 3, "disagree": 0}, "mean_difference": -0.103, "mean_absolute_difference_as_percent_of_the_mean_size": 9.3, "mean_absolute_difference_in_changes_between_members_as_percent_of_their_mean_size": 5.7}}}, {"quantity": "the mean weak-field Hall coefficient at 295 K, for equal relaxation times, in 1e-10 m³/C", "methods_and_checks": ["Plane-wave PAW DFT, on perfect crystals at zero pressure, some of which may really be disordered, or stable only at another pressure or temperature. The main method is r²SCAN. Every method takes the main one's 0 K lattice. The transport is semiclassical, and the scattering isn't calculated: all states are assumed to have equal times. The mean is a third of the Hall tensor's trace, and is negative for electrons. Our Hall coefficients missed their lab check, which was fixed beforehand for equal paths. In 15 nonmagnetic compounds at room temperature, two of them silicides and none an aluminide, the main method's differed from the measured ones by a median 59%, with one sign wrong, and 5 of 14 elements' signs were wrong too. For equal times the compounds' differed by 57%, with no sign wrong. With the phonons' own scattering they differed by 39%, with no sign wrong, in the 14 that gave a value. Most of the measurements are of films or were read off figures, and three doubtful ones were left out. Other studies of three of our worst misses, which we looked for only afterwards, differ from those used by up to tenfold and lie nearer to ours, so these figures may overstate our errors up to twofold."], "members": [{"member": "Ni2HfAl (Fm-3m)", "note": "In HSE06 the program warned of a possible lower state, with a gap or unpaired spins, though true metals can get that warning too. None was searched for. The mean Hall coefficient's sign depends on the scattering: r²SCAN's for equal paths is the opposite of that for the phonons' own scattering in r²SCAN, PBEsol and RPBE, and so may be wrong. In r²SCAN its bands' parts of the mean Hall coefficient for equal paths nearly cancel, so unequal scattering could change even its sign.", "r²SCAN": 0.157, "PBEsol": 0.167, "LAK": 0.245, "HSE06": 0.226, "r²SCAN with spin–orbit coupling": -0.098}, {"member": "Ni2HfGa (Fm-3m)", "note": "In HSE06 the program warned of a possible lower state, with a gap or unpaired spins, though true metals can get that warning too. None was searched for. The mean Hall coefficient's sign depends on the scattering: r²SCAN's for equal paths is the opposite of that for equal times, and so may be wrong. In r²SCAN its bands' parts of the mean Hall coefficient for equal paths nearly cancel, so unequal scattering could change even its sign.", "r²SCAN": 0.523, "PBEsol": 0.424, "LAK": 0.876, "HSE06": 1.48, "r²SCAN with spin–orbit coupling": 0.193}, {"member": "Ni2HfSn (Fm-3m)", "note": "In HSE06 the program warned of a possible lower state, with a gap or unpaired spins, though true metals can get that warning too. None was searched for.", "r²SCAN": 1.96, "PBEsol": 1.91, "LAK": 2.22, "HSE06": 2.56, "r²SCAN with spin–orbit coupling": 1.95}], "agreement": {"margin": 0.05, "all methods": {"on_each_member's_sign": {"agree": 2, "disagree": 1}, "on_each_pair's_order": {"agree": 3, "disagree": 0}}, "PBEsol against r²SCAN": {"on_each_member's_sign": {"agree": 3, "disagree": 0}, "on_each_pair's_order": {"agree": 3, "disagree": 0}, "mean_difference": -0.0463, "mean_absolute_difference_as_percent_of_the_mean_size": 6.0, "mean_absolute_difference_in_changes_between_members_as_percent_of_their_mean_size": 6.0}, "LAK against r²SCAN": {"on_each_member's_sign": {"agree": 3, "disagree": 0}, "on_each_pair's_order": {"agree": 3, "disagree": 0}, "mean_difference": 0.234, "mean_absolute_difference_as_percent_of_the_mean_size": 26.6, "mean_absolute_difference_in_changes_between_members_as_percent_of_their_mean_size": 14.7}, "HSE06 against r²SCAN": {"on_each_member's_sign": {"agree": 3, "disagree": 0}, "on_each_pair's_order": {"agree": 3, "disagree": 0}, "mean_difference": 0.542, "mean_absolute_difference_as_percent_of_the_mean_size": 61.6, "mean_absolute_difference_in_changes_between_members_as_percent_of_their_mean_size": 49.3}, "r²SCAN with spin–orbit coupling against r²SCAN": {"on_each_member's_sign": {"agree": 2, "disagree": 1}, "on_each_pair's_order": {"agree": 3, "disagree": 0}, "mean_difference": -0.198, "mean_absolute_difference_as_percent_of_the_mean_size": 22.5, "mean_absolute_difference_in_changes_between_members_as_percent_of_their_mean_size": 17.7}}}, {"quantity": "the mean weak-field Hall coefficient at 295 K, for the phonons' own scattering, in 1e-10 m³/C", "methods_and_checks": ["Plane-wave PAW DFT, on perfect crystals at zero pressure, some of which may really be disordered, or stable only at another pressure or temperature. The main method is r²SCAN. The linearised Boltzmann equation was solved at 295 K, at each functional's own 0 K lattice and without spin–orbit coupling, with harmonic phonons and their couplings from density-functional perturbation theory. It leaves out thermal expansion, anharmonicity, defects and all other scattering. The mean is a third of the Hall tensor's trace, and is negative for electrons. Our Hall coefficients missed their lab check, which was fixed beforehand for equal paths. In 15 nonmagnetic compounds at room temperature, two of them silicides and none an aluminide, the main method's differed from the measured ones by a median 59%, with one sign wrong, and 5 of 14 elements' signs were wrong too. For equal times the compounds' differed by 57%, with no sign wrong. With the phonons' own scattering they differed by 39%, with no sign wrong, in the 14 that gave a value. Most of the measurements are of films or were read off figures, and three doubtful ones were left out. Other studies of three of our worst misses, which we looked for only afterwards, differ from those used by up to tenfold and lie nearer to ours, so these figures may overstate our errors up to twofold."], "members": [{"member": "Ni2HfAl (Fm-3m)", "note": "In HSE06 the program warned of a possible lower state, with a gap or unpaired spins, though true metals can get that warning too. None was searched for. In PBEsol and RPBE the program puts the Hall tensor's numerical error at over 5%.", "r²SCAN": -0.319, "PBEsol": -0.138, "RPBE": -0.202}, {"member": "Ni2HfGa (Fm-3m)", "note": "In HSE06 the program warned of a possible lower state, with a gap or unpaired spins, though true metals can get that warning too. None was searched for.", "r²SCAN": -0.825, "PBEsol": -0.724, "RPBE": -0.478}, {"member": "Ni2HfSn (Fm-3m)", "note": "In HSE06 the program warned of a possible lower state, with a gap or unpaired spins, though true metals can get that warning too. None was searched for.", "r²SCAN": 3.2, "PBEsol": 3.25, "RPBE": 3.29}], "agreement": {"margin": 0.05, "all methods": {"on_each_member's_sign": {"agree": 3, "disagree": 0}, "on_each_pair's_order": {"agree": 3, "disagree": 0}}, "PBEsol against r²SCAN": {"on_each_member's_sign": {"agree": 3, "disagree": 0}, "on_each_pair's_order": {"agree": 3, "disagree": 0}, "mean_difference": 0.111, "mean_absolute_difference_as_percent_of_the_mean_size": 7.6, "mean_absolute_difference_in_changes_between_members_as_percent_of_their_mean_size": 3.3}, "RPBE against r²SCAN": {"on_each_member's_sign": {"agree": 3, "disagree": 0}, "on_each_pair's_order": {"agree": 3, "disagree": 0}, "mean_difference": 0.185, "mean_absolute_difference_as_percent_of_the_mean_size": 12.8, "mean_absolute_difference_in_changes_between_members_as_percent_of_their_mean_size": 6.4}}}, {"quantity": "the transverse magnetoresistance at 295 K, in 10 T and for a path of 10 nm, in %", "methods_and_checks": ["Plane-wave PAW DFT, on perfect crystals at zero pressure, some of which may really be disordered, or stable only at another pressure or temperature. The main method is r²SCAN. Every method takes the main one's 0 K lattice. The transport is semiclassical, and the scattering isn't calculated: all states are assumed to have equal paths. It's a mean over three axes at right angles, and has no lab check."], "members": [{"member": "Ni2HfAl (Fm-3m)", "note": "In HSE06 the program warned of a possible lower state, with a gap or unpaired spins, though true metals can get that warning too. None was searched for.", "r²SCAN": 1.2, "PBEsol": 1.2, "LAK": 1.2, "HSE06": 1.3, "r²SCAN with spin–orbit coupling": 0.98}, {"member": "Ni2HfGa (Fm-3m)", "note": "In HSE06 the program warned of a possible lower state, with a gap or unpaired spins, though true metals can get that warning too. None was searched for.", "r²SCAN": 1.4, "PBEsol": 1.4, "LAK": 1.4, "HSE06": 1.6, "r²SCAN with spin–orbit coupling": 1.2}, {"member": "Ni2HfSn (Fm-3m)", "note": "In HSE06 the program warned of a possible lower state, with a gap or unpaired spins, though true metals can get that warning too. None was searched for.", "r²SCAN": 0.62, "PBEsol": 0.62, "LAK": 0.64, "HSE06": 0.71, "r²SCAN with spin–orbit coupling": 0.61}], "agreement": {"margin": 0.01, "all methods": {"on_each_member's_sign": {"agree": 3, "disagree": 0}, "on_each_pair's_order": {"agree": 3, "disagree": 0}}, "PBEsol against r²SCAN": {"on_each_member's_sign": {"agree": 3, "disagree": 0}, "on_each_pair's_order": {"agree": 3, "disagree": 0}, "mean_difference": 0.0, "mean_absolute_difference_as_percent_of_the_mean_size": 0.0, "mean_absolute_difference_in_changes_between_members_as_percent_of_their_mean_size": 0.0}, "LAK against r²SCAN": {"on_each_member's_sign": {"agree": 3, "disagree": 0}, "on_each_pair's_order": {"agree": 3, "disagree": 0}, "mean_difference": 0.00667, "mean_absolute_difference_as_percent_of_the_mean_size": 0.6, "mean_absolute_difference_in_changes_between_members_as_percent_of_their_mean_size": 2.6}, "HSE06 against r²SCAN": {"on_each_member's_sign": {"agree": 3, "disagree": 0}, "on_each_pair's_order": {"agree": 3, "disagree": 0}, "mean_difference": 0.13, "mean_absolute_difference_as_percent_of_the_mean_size": 12.1, "mean_absolute_difference_in_changes_between_members_as_percent_of_their_mean_size": 14.1}, "r²SCAN with spin–orbit coupling against r²SCAN": {"on_each_member's_sign": {"agree": 3, "disagree": 0}, "on_each_pair's_order": {"agree": 3, "disagree": 0}, "mean_difference": -0.143, "mean_absolute_difference_as_percent_of_the_mean_size": 13.4, "mean_absolute_difference_in_changes_between_members_as_percent_of_their_mean_size": 26.9}}}]}